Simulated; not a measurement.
{"formula": "Ca(ClO2)2", "space_group": "Ccce", "property": "lattice thermal conductivity", "of": {"temperature_K": 600}, "method": {"name": "the phonons' Boltzmann equation with three-phonon, four-phonon and isotope scattering, and wave-like tunnelling between branches, on forces from r²SCAN+rVV10", "program": "The DFT code, phono3py 4.13 and FourPhonon 1.3, with our own scripts for the force constants", "known_error": "In our test of r²SCAN+rVV10 near 300 K on 14 crystals of layers or chains, and none of molecules, it was typically a factor of 1.4 from the measured value, and mostly too high."}, "notes": ["The conductivity is a mean over directions, for the perfect lattice as it is at 0 K, whether or not that survives to this temperature.", "The force constants were fitted to the forces in 100 randomly displaced supercells, with Born charges found by perturbation theory with r²SCAN.", "The strongest bonds set the cubic forces' share, which says little of a loosely held atom.", "The carriers' medians are weighted by the heat that each mode carries, and that of the free path needn't be the product of the other two. These medians follow whichever modes still carry the heat, so more scattering can raise them.", "Branches are counted from the lowest at each wavevector.", "The phonons' mesh has 486 wavevectors, and a listed mode's share of the heat is that of all its equivalent wavevectors together. The modes nearest Γ also stand for the longer waves that the mesh misses, so their shares, and those of the lowest frequencies, depend on the mesh. The four-phonon rates are sampled at random, so the lifetime and share of a mode that is scattered mostly that way can be far off.", "Tunnelling between branches is in the conductivity, and is left out of the shares of the heat and of the medians.", "Wavevectors q are in the reciprocal axes of the conventional cell. After ≡ comes the shortest equivalent one.", "The remaining notes are on the crystal's structure and ground state.", "The gap in r²SCAN+rVV10 is typically 20 to 30% too narrow, by our tests."], "caution": "Some of these results are doubtful; see the notes after them.", "structure": {"origin_choice": 2, "cell": {"a": 5.709, "b": 12.113, "c": 5.67}, "sites": [["Ca", "4a", 0, 0.25, 0.25], ["Cl", "8f", 0, 0.5758, 0.25], ["O", "16i", 0.1619, 0.1498, 0.5909]], "relaxed_in": "r²SCAN+rVV10", "starting_structure": "a measured one from the Crystallography Open Database"}, "values": {"conductivity_W_per_m_K": 2.1, "conductivity_by_axis_W_per_m_K": {"a": 3.0, "b": null, "c": null}, "isotopically_pure_conductivity_W_per_m_K": 2.1, "conductivity_in_100_nm_grains_W_per_m_K": 1.9, "frequency_below_which_heat_is_carried_in_100_nm_grains_cm-1": {"50%": 74, "90%": 203}, "percent_of_heat_by_the_lowest_three_branches_in_100_nm_grains": 72, "lattice_thermal_diffusivity_mm2_per_s": 0.76, "isochoric_heat_capacity_MJ_per_m3_K": 2.73, "heat_carriers": {"median_free_path_nm": 7.8, "median_speed_km_per_s": 2.8, "median_lifetime_ps": 2.3, "percent_of_heat_capacity_that_carries_half_the_heat": 1.2}, "frequency_below_which_heat_is_carried_cm-1": {"50%": 65, "90%": 198}, "percent_of_heat_by_frequency_cm-1": {"0 to 50": 32, "50 to 75": 24, "75 to 100": 17, "100 to 125": 8, "125 to 150": 4, "150 to 175": 3, "175 to 200": 2, "200 to 225": 4, "225 to 250": 3, "over 250": 3}, "percent_of_heat_by_branch": {"1": 17, "2": 29, "3": 29, "4": 5, "5": 1, "6": 1, "7 to 42": 19}, "modes_that_carry_the_most_heat": [{"branch": 3, "at": "q = (1/9, 0, 1/9)", "equivalent_wavevectors": 4, "frequency_cm-1": 58, "speed_km_per_s": 6.1, "lifetime_ps": 5.4, "percent_of_heat": 2.9}, {"branch": 3, "at": "q = (1/9, 1/3, 1/9)", "equivalent_wavevectors": 8, "frequency_cm-1": 64, "speed_km_per_s": 5.3, "lifetime_ps": 3.0, "percent_of_heat": 2.7}, {"branch": 2, "at": "q = (1/9, 0, 0)", "equivalent_wavevectors": 2, "frequency_cm-1": 28, "speed_km_per_s": 4.2, "lifetime_ps": 19, "percent_of_heat": 2.7}, {"branch": 2, "at": "q = (0, 0, 1/9)", "equivalent_wavevectors": 2, "frequency_cm-1": 27, "speed_km_per_s": 4.0, "lifetime_ps": 19, "percent_of_heat": 2.5}, {"branch": 3, "at": "q = (1/9, 0, 0)", "equivalent_wavevectors": 2, "frequency_cm-1": 38, "speed_km_per_s": 5.8, "lifetime_ps": 8.5, "percent_of_heat": 2.3}, {"branch": 3, "at": "q = (0, 0, 1/9)", "equivalent_wavevectors": 2, "frequency_cm-1": 36, "speed_km_per_s": 5.4, "lifetime_ps": 8.4, "percent_of_heat": 2.0}, {"branch": 2, "at": "q = (1/9, 1/3, 0)", "equivalent_wavevectors": 4, "frequency_cm-1": 34, "speed_km_per_s": 3.6, "lifetime_ps": 7.1, "percent_of_heat": 1.7}, {"branch": 3, "at": "q = (0, 1/3, 0)", "equivalent_wavevectors": 2, "frequency_cm-1": 31, "speed_km_per_s": 3.3, "lifetime_ps": 12, "percent_of_heat": 1.6}], "heat_capacity_weighted_anharmonic_linewidth_percent_of_frequency": 5.7, "that_linewidth_without_four_phonon_scattering_percent": 3.4, "cubic_forces_at_classical_thermal_displacements_percent_of_harmonic": 26, "four_phonon_percent_of_heat_carrying_phonons_scattering": 18, "tunnelling_percent_of_conductivity": 19}, "ground_state": {"method": "r²SCAN+rVV10", "program": "dft", "energy_above_hull_meV_per_atom": 232, "magnetic_order": "none"}, "notes_on_the_results": {"notes": ["The lowest value by direction isn't settled, since much of it is tunnelling between modes, which this method overestimates across weakly bound layers or chains. So only the highest counts as a value.", "The conductivity would be 27% higher without four-phonon scattering, and 1% lower in the relaxation-time approximation.", "Our own correction for the longest sound waves, which phono3py's mesh samples poorly, gives 10% of the conductivity.", "The grains' walls are taken to scatter every phonon. The conductivity in grains includes 0.41 W/(m K) of tunnelling, which was calculated again with the walls' scattering added to the modes' widths.", "Tunnelling isn't calculated again for the mean values without four-phonon scattering and with one isotope of each element, but is held at 0.41 W/(m K).", "By the fitted force constants, the lowest optical mode at Γ is 125 cm⁻¹, moving the atoms mostly along c, with 64% of its kinetic energy on Cl and 34% on O; and the lowest mode of the waves that double the cell, at the zone-boundary point q = (1, 0, 0) ≡ (0, 1, 0), is 44 cm⁻¹, moving the atoms mostly along c, with 40% of its kinetic energy on Cl, 35% on O and 25% on Ca. A mode can be low because its atoms are heavy, so these shares needn't show which atom is held most loosely.", "At 600 K its phonons are strongly damped. Heat then also shifts their frequencies, which is left out, and can change the value by a third or more.", "A separate calculation of its harmonic spectrum, by frozen waves, found no imaginary mode at its own wavevectors.", "The remaining notes are on the crystal's structure and ground state.", "Its volume ends 6% smaller than in the measured structure from which it began. The calculation leaves out thermal and zero-point expansion."]}, "run_times": {"this_property": ["Drawing of randomly displaced supercells: 2 s on 4 vCPUs (AMD EPYC).", "r²SCAN+rVV10 single point, 92 runs: from 4 s (56 atoms, 4 k-points) to 27 s (70 atoms, 6 k-points) on 16 vCPUs, summing to 16 min.", "r²SCAN+rVV10 single point, 12 runs: from 15 s (42 atoms, 4 k-points) to 24 s (42 atoms, 6 k-points) on 4 vCPUs (Intel Xeon), summing to 3.8 min.", "r²SCAN DFPT permittivity and Born charges with their ground state (14 atoms, 96 k-points, further k-points of its own for the field's response): 19 s on 16 vCPUs (Intel Xeon).", "phono3py and FourPhonon, phonon Boltzmann transport with three-phonon scattering and randomly sampled four-phonon processes, after a fit of force constants to given forces (14 atoms, 486 three-phonon q-points): 3.8 min on 16 vCPUs (AMD EPYC).", "Together these used 5.6 vCPU-hours."]}}